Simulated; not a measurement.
{"film": "organosilicate glass (SiCOH) with CH₂ as a quarter of its bridges", "guest": "Pb", "charge": "0", "method": "Plane-wave PAW DFT in our DFT code, at Γ, in fixed periodic cells with one added atom of the guest. Many starts were proposed by a learned potential, and r²SCAN found every structure here, with a cutoff of 330 eV, coarse grids and a held total spin. Energies are single points at those structures, with a free spin and the program's search for lower electronic states, in r²SCAN, r²SCAN+rVV10 and PBEsol at 570 eV, and in HSE06 and DD-PBE0 at 510 eV. (The cutoffs are smooth, and the program's warnings quote their upper ends, 10% higher.) Another method may prefer another site, spin or path than r²SCAN's. DD-PBE0 is PBE0 with 1/ε∞ of exact exchange, here 0.44. A full shell with a wide gap was tested for a magnetic state only in r²SCAN. There is no spin–orbit coupling, and no thermal or zero-point term. A cell's highest filled and lowest empty Kohn–Sham levels are given where they lie at the guest, shifted for its images, which can put them outside the gap.", "cells": "The film is modelled by 5 periodic cells, with no surface, which were chosen from 12 for a low energy and a wide gap. Each was built from chosen groups, with no dangling bond, by Wooten, Winer and Weaire's bond switching on our own rough springs, at a chosen 1.75 g/cm³, so its chemistry is assumed, and a deposited film has more defects. The learned potential PET-MAD-S 1.6 then relaxed each, with or without a brief anneal, and kept whichever of 50 or more local disturbances lowered it, and r²SCAN+rVV10 relaxed it to zero stress. This record uses 3 of them.", "check_against_measurements": "This film and charge haven't been checked. In the method's main check, which it missed, singly charged ions' barriers in SiO₂ and As₂Se₃ were about a quarter too low. Six looser comparisons were from 56% too low to 31% too high, and four disputed or doubtful measurements were missed by factors of 2 to 9.", "known_errors": "Cells' barriers scatter by a median 21% of their mean. A missed chain leaves a barrier too high, and a missed site too low. Searched twice as hard from another seed, 11 barriers under 2.8 eV moved by a mean of 7% (37% at worst). Higher ones are usually too high: 11 moved by a mean of 12% (39% at worst), mostly downwards. The RPA, at r²SCAN's structures, differed from 113 full shells' barriers by a mean of 4%, and VASP's r²SCAN from 14 barriers by 1%. In cells four times as large, 9 barriers at charge +1 moved by a mean of 1.4%, and 3 other saddles weren't found again. Real films have rarer and deeper traps, and other defects, than a few small cells do.", "film_alone": {"atoms_in_a_cell": {"Si": 32, "C": 16, "O": 48, "H": 32}, "density_g_per_cm3": 1.85, "r²SCAN_permittivity_at_Γ_as_a_median_of_three_cells": {"static": 3.51, "optical": 2.25}, "gap_at_Γ_eV": {"r²SCAN": 5.6, "r²SCAN+rVV10": 5.43, "PBEsol": 5.04, "HSE06": 6.34, "DD-PBE0": 8.67}}, "definitions": "A cell's barrier is the highest top on the lowest chain of hops found that takes the guest from its lowest site to a site at least 10 Å away, and counts from the lowest site. The search, in r²SCAN, pulled the guest from the low sites in many directions, ran elastic bands between some of them, converged the saddles that mattered, and relaxed to both sides of each. The other methods were run only at the first site and r²SCAN's one or two highest tops, so they can miss their own highest. It's that atom's own barrier, with no field and no other defect. The charge is the whole cell's, and the barrier has no correction for its images. The film's strain energy is that of its atoms as they stand, with the guest taken away, over the untouched film. Its lasting change compares the last site with the first, each emptied and relaxed. Two of the film's atoms count as bonded up to 0.33 Å over their covalent radii's sum, unless both are Si, Ge, B or P and they share two or more N, O or C neighbours. A bond is listed as broken or made only if their distance also changes by over 0.5 Å, and a metal's contacts with metals, Si or Ge aren't listed.", "this_charge's_mean_energy_over_the_stablest_at_mid-gap_eV": {"r²SCAN": 0.0, "HSE06": 0.0}, "mean_barrier_eV": {"r²SCAN": 1.95, "r²SCAN+rVV10": 1.93, "PBEsol": 1.77, "HSE06": 1.99, "DD-PBE0": 2.09}, "methods_spread_percent_of_r²SCAN's": 16, "methods_agree_on_the_cells'_order": true, "rates": {"about": "log₁₀ of the rate a second of such a move, from each method's mean barrier, with an assumed prefactor of 10¹³ a second, no field, and the film and the charge unchanged. An error of 0.2 eV is 1.5 powers of ten at 400 °C.", "100 °C": {"r²SCAN": -13.3, "r²SCAN+rVV10": -13.1, "PBEsol": -10.9, "HSE06": -13.9, "DD-PBE0": -15.2, "r²SCAN's_slowest_and_fastest_cells": [-18.2, -10.2]}, "400 °C": {"r²SCAN": -1.6, "r²SCAN+rVV10": -1.4, "PBEsol": -0.3, "HSE06": -1.9, "DD-PBE0": -2.6, "r²SCAN's_slowest_and_fastest_cells": [-4.3, 0.2]}}, "by_cell": {"cell 1": {"search": "7 paths that a learned potential proposed, 206 pulls (10 of them drawing together atoms of the film that had lost a bond) and 13 bands met 112 sites and 23 converged saddles, in 10,206 force calls, of which the last 3,836 gained little or nothing.", "barrier_eV": {"r²SCAN": 2.31, "r²SCAN+rVV10": 2.28, "PBEsol": 2.13, "HSE06": 2.39, "DD-PBE0": 2.45}, "r²SCAN": {"lowest_site": {"film's_bonds_changed": {"broken": {"C–H": 1}}, "neighbours_Å": "H 1.85, C 2.41, O 2.67", "guest's_Bader_charge_e": 0.94, "cell's_moment_μB": 0, "highest_filled_level": {"over_the_film's_valence_edge_eV": 1.35, "share_on_the_guest": 0.3}, "lowest_empty_level": {"over_the_film's_valence_edge_eV": 4.99, "share_on_the_guest": 0.51}, "film's_strain_energy_eV": 4.7, "atoms_within_3.6_Å_of_the_guest_xyz": "H -0.27 1.69 0.72; C -2.01 0.22 -1.31; O -1.02 -0.40 2.43; H -1.97 -0.66 -1.96; O 0.00 2.07 -2.14; O 2.68 1.09 1.15; Si -1.63 1.76 -2.22; H 2.16 -2.62 -0.61; O 1.44 -0.15 3.15; O -3.23 0.51 1.26; Si -3.54 0.23 -0.33"}, "highest_top": {"distance_from_the_lowest_site_Å": 9.3, "film's_bonds_changed_since_then": {"broken": {"C–H": 1}, "made": {"C–H": 1}}, "neighbours_Å": "H 1.90, O 2.37, O 2.54, O 2.65", "guest's_Bader_charge_e": 1.15, "cell's_moment_μB": 0, "lowest_empty_level": {"over_the_film's_valence_edge_eV": 4.93, "share_on_the_guest": 0.35}, "film's_strain_energy_eV": 5.87, "atoms_within_3.6_Å_of_the_guest_xyz": "H -0.27 -1.84 -0.38; O 1.61 0.31 -1.70; H -0.52 -0.98 2.15; O 2.38 -0.71 0.55; O -0.69 1.39 -2.15; H -0.18 0.69 2.67; C -0.95 -0.08 2.62; O -2.32 1.71 0.74; O -2.66 -0.28 -1.67; Si -2.55 0.48 1.83; Si 2.97 -0.44 -1.01; Si 0.90 1.42 -2.71; H -2.61 -1.82 1.04; Si -2.18 0.91 -2.65"}, "hops": [{"top_eV": 2.06, "neighbours_at_the_top_Å": "H 1.90, O 2.60", "next_site_eV": 1.65, "neighbours_there_Å": "H 2.17, O 2.59, O 2.65", "guest_moves_Å": 0.7, "film's_largest_move_Å": 1.9}, {"top_eV": 1.79, "neighbours_at_the_top_Å": "H 2.14, O 2.53", "next_site_eV": 0.68, "neighbours_there_Å": "none (the nearest is O at 2.75)", "guest_moves_Å": 3.4, "film's_largest_move_Å": 0.9, "lesser_sites_passed": 2}, {"top_eV": 1.54, "neighbours_at_the_top_Å": "H 2.21, O 2.70", "next_site_eV": 1.39, "neighbours_there_Å": "none (the nearest is H at 2.41)", "guest_moves_Å": 4.6, "film's_largest_move_Å": 0.8, "lesser_sites_passed": 1}, {"top_eV": 1.11, "top_is": "the highest point of a pull or a band, as no saddle converged", "neighbours_at_the_top_Å": "none (the nearest is H at 2.40)", "next_site_eV": 1.02, "neighbours_there_Å": "none (the nearest is H at 2.79)", "guest_moves_Å": 3.4, "film's_largest_move_Å": 0.9, "lesser_sites_passed": 1}, {"top_eV": 2.0, "neighbours_at_the_top_Å": "H 1.91, O 2.69", "next_site_eV": 0.4, "neighbours_there_Å": "H 1.84, C 2.37", "guest_moves_Å": 1.7, "film's_largest_move_Å": 1.8}, {"top_eV": 2.31, "neighbours_at_the_top_Å": "H 1.90, O 2.37, O 2.54, O 2.65", "next_site_eV": 1.85, "neighbours_there_Å": "H 1.83, O 2.42, O 2.64, O 2.69, O 2.71", "guest_moves_Å": 4.5, "film's_largest_move_Å": 4.5}], "film's_bonds_changed_at_the_end": {"broken": {"C–H": 1}, "made": {"C–H": 1}}, "lasting_change_in_the_film_eV": 2.74}}, "cell 2": {"search": "6 paths that a learned potential proposed, 292 pulls (7 of them drawing together atoms of the film that had lost a bond) and 29 bands met 79 sites and 27 converged saddles, in 11,679 force calls, of which the last 3,715 gained little or nothing.", "barrier_eV": {"r²SCAN": 1.72, "r²SCAN+rVV10": 1.69, "PBEsol": 1.53, "HSE06": 1.74, "DD-PBE0": 1.87}, "r²SCAN": {"lowest_site": {"film's_bonds_changed": {"broken": {"C–H": 1}}, "neighbours_Å": "H 1.87, C 2.38, O 2.58", "guest's_Bader_charge_e": 0.9, "cell's_moment_μB": 0, "highest_filled_level": {"over_the_film's_valence_edge_eV": 1.25, "share_on_the_guest": 0.3}, "lowest_empty_level": {"over_the_film's_valence_edge_eV": 4.64, "share_on_the_guest": 0.46}, "film's_strain_energy_eV": 4.53, "atoms_within_3.6_Å_of_the_guest_xyz": "H 0.21 0.61 1.75; C 0.33 -2.24 0.75; O 2.50 -0.63 0.22; H 0.01 -2.87 -0.08; H -2.50 -1.18 1.02; H 1.24 0.62 -2.81; Si 2.15 -2.15 0.91; H -2.07 -0.41 2.55; Si -0.75 -2.44 2.21; C -2.31 -1.37 2.08; O 3.01 1.92 0.09"}, "highest_top": {"distance_from_the_lowest_site_Å": 0.5, "film's_bonds_changed_since_then": "none", "neighbours_Å": "H 1.91, O 2.64", "guest's_Bader_charge_e": 0.48, "cell's_moment_μB": 0, "highest_filled_level": {"over_the_film's_valence_edge_eV": 3.17, "share_on_the_guest": 0.37}, "lowest_empty_level": {"over_the_film's_valence_edge_eV": 4.61, "share_on_the_guest": 0.48}, "film's_strain_energy_eV": 1.83, "atoms_within_3.6_Å_of_the_guest_xyz": "H -0.16 -1.73 -0.78; O 2.45 -0.98 -0.17; C 0.30 -2.64 0.36; H -2.49 -1.46 0.65; H 0.60 2.50 1.83; H -2.11 -0.77 2.24; Si 2.12 -2.49 0.52; O 2.95 1.57 -0.30; C -2.33 -1.70 1.71; H 1.16 0.18 -3.15; Si -0.79 -2.78 1.85; H 0.02 -3.41 -0.37; O 1.21 2.62 -2.09"}, "hops": [{"top_eV": 0.89, "neighbours_at_the_top_Å": "H 1.83, C 2.37", "next_site_eV": 0.16, "neighbours_there_Å": "H 1.85, C 2.41, O 2.58", "guest_moves_Å": 0.5, "film's_largest_move_Å": 3.2}, {"top_eV": 1.72, "neighbours_at_the_top_Å": "H 1.91, O 2.64", "next_site_eV": 1.0, "neighbours_there_Å": "none (the nearest is H at 2.52)", "guest_moves_Å": 0.7, "film's_largest_move_Å": 2.1}, {"top_eV": 1.34, "neighbours_at_the_top_Å": "H 2.23", "next_site_eV": 1.08, "neighbours_there_Å": "O 2.60, O 2.68", "guest_moves_Å": 4.3, "film's_largest_move_Å": 0.2, "lesser_sites_passed": 1}, {"top_eV": 0.96, "neighbours_at_the_top_Å": "O 2.69", "next_site_eV": 0.81, "neighbours_there_Å": "none (the nearest is H at 2.70)", "guest_moves_Å": 2.0, "film's_largest_move_Å": 0.6}, {"top_eV": 1.31, "neighbours_at_the_top_Å": "none (the nearest is H at 2.55)", "next_site_eV": 1.35, "neighbours_there_Å": "O 2.72", "guest_moves_Å": 6.8, "film's_largest_move_Å": 0.6, "lesser_sites_passed": 4}], "film's_bonds_changed_at_the_end": {"made": {"C–H": 1}}, "lasting_change_in_the_film_eV": 0.0}}, "cell 3": {"search": "364 pulls and 45 bands met 94 sites and 24 converged saddles, in 13,075 force calls, of which the last 3,868 gained little or nothing.", "barrier_eV": {"r²SCAN": 1.83, "r²SCAN+rVV10": 1.81, "PBEsol": 1.65, "HSE06": 1.84, "DD-PBE0": 1.95}, "r²SCAN": {"lowest_site": {"film's_bonds_changed": {"broken": {"C–H": 1}}, "neighbours_Å": "H 1.87, C 2.37, O 2.69", "guest's_Bader_charge_e": 0.87, "cell's_moment_μB": 0, "highest_filled_level": {"over_the_film's_valence_edge_eV": 1.16, "share_on_the_guest": 0.34}, "lowest_empty_level": {"over_the_film's_valence_edge_eV": 4.65, "share_on_the_guest": 0.44}, "film's_strain_energy_eV": 4.75, "atoms_within_3.6_Å_of_the_guest_xyz": "H -0.19 -0.47 1.80; C 1.36 1.87 0.50; O 2.60 -0.60 0.35; H -1.18 2.40 -0.35; H 1.37 2.49 -0.40; H 1.88 -1.42 -1.70; H -2.32 1.61 0.77; Si 2.95 1.01 0.75; C -2.15 2.51 0.16; H 0.50 -2.14 -2.56"}, "highest_top": {"distance_from_the_lowest_site_Å": 0.4, "film's_bonds_changed_since_then": "none", "neighbours_Å": "H 1.91", "guest's_Bader_charge_e": 0.42, "cell's_moment_μB": 0, "highest_filled_level": {"over_the_film's_valence_edge_eV": 3.19, "share_on_the_guest": 0.42}, "lowest_empty_level": {"over_the_film's_valence_edge_eV": 4.43, "share_on_the_guest": 0.51}, "film's_strain_energy_eV": 1.69, "atoms_within_3.6_Å_of_the_guest_xyz": "H 0.83 1.46 -0.91; C 1.58 2.16 0.12; O 2.73 -0.39 0.03; H -1.04 2.49 -0.64; H -2.23 1.80 0.49; H 1.94 -1.17 -2.05; C -2.00 2.68 -0.14; Si 3.13 1.20 0.41; H 1.74 2.91 -0.67; H 0.61 -1.92 -2.94"}, "hops": [{"top_eV": 0.58, "neighbours_at_the_top_Å": "H 1.86, C 2.40", "next_site_eV": 0.02, "neighbours_there_Å": "H 1.85, C 2.37, O 2.72", "guest_moves_Å": 0.4, "film's_largest_move_Å": 3.3, "lesser_sites_passed": 1}, {"top_eV": 1.83, "neighbours_at_the_top_Å": "H 1.91", "next_site_eV": 0.33, "neighbours_there_Å": "O 2.67", "guest_moves_Å": 3.0, "film's_largest_move_Å": 2.1, "lesser_sites_passed": 1}, {"top_eV": 1.27, "neighbours_at_the_top_Å": "none (the nearest is H at 2.39)", "next_site_eV": 0.91, "neighbours_there_Å": "O 2.69", "guest_moves_Å": 5.7, "film's_largest_move_Å": 0.4, "lesser_sites_passed": 3}, {"top_eV": 0.7, "neighbours_at_the_top_Å": "O 2.58", "next_site_eV": 0.87, "neighbours_there_Å": "O 2.68", "guest_moves_Å": 2.8, "film's_largest_move_Å": 0.5, "lesser_sites_passed": 1}, {"top_eV": 1.83, "neighbours_at_the_top_Å": "H 2.35, O 2.45", "next_site_eV": 1.34, "neighbours_there_Å": "O 2.17, Si 2.68", "guest_moves_Å": 2.1, "film's_largest_move_Å": 1.5, "lesser_sites_passed": 1}], "film's_bonds_changed_at_the_end": {"broken": {"Si–O": 1}, "made": {"C–H": 1}}, "lasting_change_in_the_film_eV": 0.0}}}, "doubts": ["Some of these results are doubtful; see the notes after them."], "notes_on_the_results": {"doubts": ["In cell 1 the guest leaves the film damaged, so a lower way probably exists, which may be a collective one."]}, "run_times": ["further relaxations at one charge, in r²SCAN at the searches' cutoff, in our DFT code, 3 runs (129 atoms): 1,483 to 1,605 s each on 8 vCPUs (AMD EPYC, Intel Xeon).", "a stretch of the search for hops, in r²SCAN at the searches' cutoff, in our DFT code, 8 runs (129 atoms): 436 to 7,544 s each on 16 vCPUs (AMD EPYC, AMD EPYC 9755, Intel Xeon).", "searches for saddles and their ends with a learned potential, and not DFT, 4 runs (129 atoms): 190 to 345 s each on one shared H100.", "saddles from proposed paths, in r²SCAN at the searches' cutoff, in our DFT code, 2 runs (129 atoms): 2,086 to 2,210 s each on 8 vCPUs (AMD EPYC 9755).", "bands that could complete a lower chain, in r²SCAN at the searches' cutoff, in our DFT code, 4 runs (129 atoms): 32 to 67 s each on one H100.", "single points in r²SCAN, with the search for lower states, in our DFT code, 10 runs (128 to 129 atoms): 47 to 1,509 s each on 8 vCPUs (AMD EPYC 9755, Intel Xeon 6975P-C).", "single points in r²SCAN, then r²SCAN+rVV10, then PBEsol, with the search for lower states, in our DFT code, 7 runs (129 atoms): 152 to 415 s each on 8 vCPUs (AMD EPYC 9755, Intel Xeon, Intel Xeon 6975P-C).", "single points in HSE06, then DD-PBE0, with the search for lower states, in our DFT code, 7 runs (129 atoms): 30 to 38 s each on one H100.", "relaxations of the film with the guest taken out, in r²SCAN at the searches' cutoff, in our DFT code, 3 runs (128 atoms): 245 to 443 s each on 4 vCPUs (AMD EPYC 9755).", "a stretch of the search for hops, in r²SCAN at the searches' cutoff, in our DFT code, 2 runs (129 atoms): 490 to 907 s each on one H100."]}